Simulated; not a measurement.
{"formula": "Ba(BF4)F", "space_group": "Amm2", "property": "band gap", "method": {"name": "HSE06, without phonons or spin–orbit coupling, but for the values that name the coupling", "program": "dft"}, "notes": ["HSE06's band edges were sought on its k-mesh, at points where the ground state's bands lie at or near their edges, and where its own levels pointed to a narrower gap. So a place that symmetry doesn't fix is usually taken from those bands, and is only rough.", "Coordinates of k are in the reciprocal axes of the conventional cell."], "values": {"band_gap_eV": 9.33, "gap_type": "indirect", "valence_top_at": "near k = (0.5, 0.29, 1)", "conduction_bottom_at": "Γ", "least_direct_gap_eV": 9.4, "least_direct_gap_at": "Γ", "band_gap_with_spin_orbit_eV": 9.3}, "structure": {"cell": {"a": 5.236, "b": 4.814, "c": 7.627}, "sites": [["Ba", "2a", 0, 0, 0], ["B", "2b", 0.5, 0, 0.4177], ["F", "2a", 0, 0, 0.6592], ["F", "4c", 0.2771, 0, 0.3148], ["F", "4e", 0.5, 0.2386, 0.5203]], "relaxed_in": "r²SCAN", "starting_structure": "a calculated one from the Alexandria database"}, "ground_state": {"method": "r²SCAN", "program": "dft", "energy_above_hull_meV_per_atom": 18, "band_gap_eV": 8.03, "magnetic_order": "none"}, "notes_on_the_results": {"notes": ["The gap with spin–orbit coupling is HSE06's, less the 0.03 eV that the coupling takes from the gap in r²SCAN on this structure.", "The remaining notes are on the crystal's structure and ground state.", "The crystal lies 18 meV per atom above another structure of this formula, one from our own calculations in space group Pmn2_1."], "on_the_method": {"known_error": "In our tests on 19 halides to which it gave over 6 eV, HSE06 was 2 eV narrower than the measured gap on average."}}, "run_times": {"this_property": ["HSE06 single point with band energies (7 atoms, 48 k-points, bands at 5 k-points): 5 s on 16 vCPUs (AMD EPYC).", "r²SCAN+SOC single point with band energies (7 atoms, 90 k-points, with a search for the band edges over many further k-points): 18 s on 16 vCPUs (AMD EPYC).", "Together these used 6.1 vCPU-minutes.", "Of these, the runs added for a study of the band edges with spin–orbit coupling (methods run: r²SCAN+SOC) used 4.8 vCPU-minutes.", "A calculation may also rest on runs that weren't added for it."]}}